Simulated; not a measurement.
{"formula": "Zn(NO3)2", "space_group": "Pa-3", "property": "lattice thermal conductivity", "of": {"temperature_K": 600}, "method": {"name": "the phonons' Boltzmann equation with three-phonon, four-phonon and isotope scattering, and wave-like tunnelling between branches, on forces from r²SCAN", "program": "The DFT code, phono3py 4.13 and FourPhonon 1.3, with our own scripts for the force constants", "known_error": "In our tests near 300 K, some in PBEsol, crystals that were too anharmonic for this method or had imaginary modes came out at 0.3 to 4 times the measured value."}, "notes": ["The crystal is taken as perfectly ordered, and any mixing of its elements on one kind of site, as in a solid solution, would usually lower the conductivity, and greatly if their masses differ widely.", "Wavevectors q are in the reciprocal axes of the conventional cell.", "The remaining notes are on the crystal's structure and ground state.", "The gap in r²SCAN is typically 20 to 30% too narrow, by our tests."], "caution": "Some of these results are doubtful; see the notes after them.", "structure": {"cell": {"a": 7.483}, "sites": [["Zn", "4a", 0, 0, 0], ["N", "8c", 0.3232, 0.3232, 0.3232], ["O", "24d", 0.0561, 0.7081, 0.3173]], "relaxed_in": "r²SCAN", "starting_structure": "a calculated one from the Materials Project"}, "values": {"conductivity_W_per_m_K": null}, "ground_state": {"method": "r²SCAN", "program": "dft", "energy_above_hull_meV_per_atom": 6, "magnetic_order": "none"}, "notes_on_the_results": {"notes": ["The conductivity isn't settled, since at 600 K the calculated widths of its phonons are on average 30.2% of their frequencies, counting none as over 100%, and we trust this perturbation theory only up to 8%. Without four-phonon scattering, whose calculated rates are unsure once they are so high, the mean width would be 8.2%. The fitted force constants give no imaginary phonon.", "The solution itself came to 0.92 W/(m K), as a mean over directions. That and the figures below may be far off, and count as no values. In our tests, crystals that were too anharmonic mostly came out at 0.4 to 0.9 times their measured conductivities, but CuI at 4 times. The force constants were fitted to the forces in 40 randomly displaced supercells, with Born charges found by perturbation theory with r²SCAN.", "The heat capacity is 2.92 MJ/(m³ K). In displacements as large as classical thermal motion's, the cubic forces are 17% of the harmonic ones. The strongest bonds set that figure, which says little of a loosely held atom. Over all the modes, most of which carry little heat, the phonons' widths are on average 30.2% of their frequencies, and would be 8.2% without four-phonon scattering. Four-phonon collisions make 73% of the scattering of those that carry the heat.", "Half of the heat is carried by phonons below 59 cm⁻¹, and nine tenths below 207, in a spectrum that reaches 1477 and whose widest gap runs from 305 to 748. Half is carried by free paths of over 0.75 nm, in modes that hold 1.2% of the heat capacity. Half is carried by phonons that are faster than 2.1 km/s, and half by those that live longer than 0.35 ps. These medians follow whichever modes still carry the heat, so more scattering can raise them.", "By frequency, in steps of 50 cm⁻¹ from zero, the shares of the heat are 43, 35, 8, 4, 5 and 2%, with 3% above 300. By branch, counted from the lowest at each wavevector, the first 6 carry 20, 18, 17, 3, 5 and 5%, and the other 102 together 33%.", "These are the 8 modes with the largest shares of the heat on this mesh of 125 wavevectors, each with its number of equivalent wavevectors, its frequency, speed and lifetime, and their joint share: branch 3 at q = (1/5, 1/5, 0), ×12, 59 cm⁻¹, 4.1 km/s, 0.45 ps, 8.4%; branch 3 at q = (1/5, 0, 0), ×6, 38 cm⁻¹, 4.2 km/s, 0.53 ps, 6.3%; branch 2 at q = (1/5, 1/5, 0), ×12, 34 cm⁻¹, 2.6 km/s, 0.80 ps, 6.1%; branch 2 at q = (1/5, 0, 0), ×6, 24 cm⁻¹, 2.7 km/s, 1.2 ps, 5.9%; branch 1 at q = (1/5, 0, 0), ×6, 23 cm⁻¹, 2.4 km/s, 1.2 ps, 4.7%; branch 1 at q = (2/5, 1/5, 0), ×12, 37 cm⁻¹, 2.5 km/s, 0.69 ps, 3.7%; branch 1 at q = (2/5, 1/5, 1/5), ×24, 42 cm⁻¹, 2.3 km/s, 0.38 ps, 3.4%; branch 6 at q = (1/5, 1/5, 1/5), ×8, 74 cm⁻¹, 3.7 km/s, 0.30 ps, 2.8%. The modes nearest Γ also stand for the longer waves that the mesh misses, so their shares, and those of the lowest frequencies, depend on the mesh. The four-phonon rates are sampled at random, so the lifetime and share of a mode that is scattered mostly that way can be far off.", "It would be 56% higher without four-phonon scattering, the same with one isotope of each element, and the same by relaxation times. Tunnelling between modes gives 86% of it, or 0.79 W/(m K), which is left out of the shares of the heat above. Our own correction for the longest sound waves, which phono3py's mesh samples poorly, gives 2% of the conductivity. In grains of 100 nm, whose walls scatter every phonon, it is 0.92 W/(m K), or 100% as much. That includes 0.79 W/(m K) of tunnelling, which was calculated again with the walls' scattering added to the modes' widths. Of the heat in those grains, tunnelling aside, half is carried below 59 cm⁻¹ and nine tenths below 207, and the lowest three branches carry 54%. Tunnelling isn't calculated again for the mean values without four-phonon scattering and with one isotope of each element, but is held at 0.79 W/(m K).", "By the fitted force constants, the lowest optical mode at Γ is 69 cm⁻¹, with 58% of its kinetic energy on Zn and 36% on O; and the lowest mode of the waves that double the cell, at M, is 48 cm⁻¹, with 49% of its kinetic energy on O, 40% on Zn and 10% on N. A mode can be low because its atoms are heavy, so these shares needn't show which atom is held most loosely.", "At 600 K its phonons are strongly damped. Heat then also shifts their frequencies, which is left out, and can change the value by a third or more. The widths and the four-phonon share may be too high, and the conductivity too low, since the crystal has stiff bonds, with phonons up to 1477 cm⁻¹, and where such bonds swing, as in a molecular ion, this method can overstate four-phonon scattering.", "A separate calculation of its harmonic spectrum, by frozen waves, found no imaginary mode at its own wavevectors.", "The remaining notes are on the crystal's structure and ground state.", "The crystal lies 6 meV per atom above another structure of this formula, one built by analogy with a form of CoN₂O₆, in space group R-3."]}, "run_times": {"this_property": ["Drawing of randomly displaced supercells: 4 s on 4 vCPUs (AMD EPYC).", "r²SCAN single point, 44 runs: from 7 s (108 atoms, 4 k-points) to 22 s (180 atoms, 4 k-points) on 16 vCPUs, summing to 10 min.", "r²SCAN DFPT permittivity and Born charges with their ground state (36 atoms, 3×3×3 k-mesh, further k-points of its own for the field's response): 13 s on 16 vCPUs (AMD EPYC).", "phono3py and FourPhonon, phonon Boltzmann transport with three-phonon scattering and randomly sampled four-phonon processes, after a fit of force constants to given forces (36 atoms, 125 three-phonon q-points): 99 s on 16 vCPUs (AMD EPYC).", "Together these used 3.2 vCPU-hours."]}}